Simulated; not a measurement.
{"formula": "La5IrAu2N", "space_group": "Cmc2_1", "property": "electric field gradients and quadrupole couplings", "method": {"name": "r²SCAN", "program": "dft", "known_error": "These runs use's own PAW data, which differ from the ground state's."}, "notes": ["The gradients are for atoms at rest. Vzz is the tensor's principal value of largest size. A coupling is the size of eQVzz/h, for the isotope's tabulated quadrupole moment Q (Stone, IAEA, INDC(NDS)-0833, 2021). A site's number counts its element's sites in the structure's order.", "Spin–orbit coupling is left out, which can move the gradients at and beside Ir and Au. In our tests it moved some heavy elements' by next to nothing, and Bi's in Bi₂Se₃ by over half."], "caution": "Some of these results are doubtful; see the notes after them.", "structure": {"cell": {"a": 4.177, "b": 18.097, "c": 13.352}, "sites": [["La", "4a", 0, 0.0032, 0], ["La", "4a", 0, 0.1435, 0.2283], ["La", "4a", 0, 0.1827, 0.6113], ["La", "4a", 0, 0.219, 0.9026], ["La", "4a", 0, 0.4586, 0.2375], ["Ir", "4a", 0, 0.2953, 0.257], ["Au", "4a", 0, 0.3679, 0.5477], ["Au", "4a", 0, 0.3932, 0.9054], ["N", "4a", 0, 0.0482, 0.6533]], "relaxed_in": "r²SCAN", "starting_structure": "a calculated one from the Alexandria database"}, "values": {"sites": {"La1": {"Vzz_1e21_V_per_m2": -6.42, "asymmetry": 0.04, "isotope": "139La", "quadrupole_coupling_size_MHz": 32.0, "highest_NQR_line_MHz": 6.85}, "La2": {"Vzz_1e21_V_per_m2": 10.0, "asymmetry": 0.59, "isotope": "139La", "quadrupole_coupling_size_MHz": 49.8, "highest_NQR_line_MHz": 10.3}, "La3": {"Vzz_1e21_V_per_m2": -14.3, "asymmetry": 0.12, "isotope": "139La", "quadrupole_coupling_size_MHz": 71.3, "highest_NQR_line_MHz": 15.3}, "La4": {"Vzz_1e21_V_per_m2": 6.84, "asymmetry": 0.06, "isotope": "139La", "quadrupole_coupling_size_MHz": 34.1, "highest_NQR_line_MHz": 7.3}, "La5": {"Vzz_1e21_V_per_m2": -16.6, "asymmetry": 0.51, "isotope": "139La", "quadrupole_coupling_size_MHz": 82.9, "highest_NQR_line_MHz": 17.3}, "Ir": {"Vzz_1e21_V_per_m2": -6.92, "asymmetry": 0.26, "isotope": "191Ir", "quadrupole_coupling_size_MHz": 136, "highest_NQR_line_MHz": 69.0}, "Au1": {"Vzz_1e21_V_per_m2": 16.7, "asymmetry": 0.8, "Vzz_axis": "along a", "isotope": "197Au", "quadrupole_coupling_size_MHz": 221, "highest_NQR_line_MHz": 122}, "Au2": {"Vzz_1e21_V_per_m2": -27.6, "asymmetry": 0.14, "Vzz_axis": "at 60° to its shortest bond (to La)", "isotope": "197Au", "quadrupole_coupling_size_MHz": 365, "highest_NQR_line_MHz": 183}, "N": {"Vzz_1e21_V_per_m2": 1.5, "asymmetry": 0.52, "isotope": "14N", "quadrupole_coupling_size_MHz": 0.743, "highest_NQR_line_MHz": 0.655}}}, "ground_state": {"method": "r²SCAN", "program": "dft", "energy_above_hull_meV_per_atom": 21, "magnetic_order": "none"}, "notes_on_the_results": {"notes": ["By Löwdin's projections in the DFT code, Au1's d orbitals hold 9.60 electrons, and dxy + dx²−y² − (dxz + dyz)/2 − dz² is +0.01, with z along the axis of Vzz; Au2's d orbitals hold 9.60 electrons, and dxy + dx²−y² − (dxz + dyz)/2 − dz² is −0.01, with z along the axis of Vzz. These counts move charge from anions to cations, so they compare only between sites with like neighbours, and to about 0.03 electron. A positive imbalance makes Vzz more positive, but uneven p orbitals, which aren't counted, often outweigh it.", "The gradient at Au1 and Au2 is less sure than the known error says. Those of linear gold(I) were 11 to 38% too small, and those of square-planar gold(III) up to 1.9 mm/s off, most of all where the measured one is near zero.", "The gradient at Ir is less sure than the known error says.", "At La1, La2, La3, La4, La5, Ir and N, a coarser mesh of k-points may change the gradient by up to a quarter, or by 0.04 × 10²¹ V/m² where it is small.", "Where the asymmetry is near 1, Vzz's sign and axis say little."]}, "run_times": {"this_property": ["r²SCAN single point with electric field gradients (18 atoms, 432 k-points): 3.6 min on 16 vCPUs (Intel Xeon).", "r²SCAN single point with electric field gradients on a coarser k-mesh as a check (18 atoms, 180 k-points): 2.9 min on 4 vCPUs (Intel Xeon).", "r²SCAN single point (18 atoms, 180 k-points): 51 s on 16 vCPUs (AMD EPYC).", "Together these used 82 vCPU-minutes."]}}